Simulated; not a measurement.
{"formula": "ZnMn2S4", "space_group": "Fd-3m", "property": "magnetic moments under pressure", "method": {"name": "r²SCAN, from cells of slightly less and more volume with the shape and atoms relaxed, at 0 K", "program": "dft", "known_error": "In our tests of r²SCAN on three strongly magnetic metals, the net moment's fall with pressure was within 12% of the measured one in two of them, but three times too small in YFe₂, and in 29 crystals whose d ln m/d ln V was 1 or more, another meta-GGA found no magnetic order in half, and typically differed by a factor of two in the rest."}, "notes": ["The remaining notes are on the crystal's structure and ground state.", "Without a U, r²SCAN can turn an insulating sulfide or selenide with moments into a metal, as r²SCAN did GaV₄S₈ in our tests, though most such metals had no gap in HSE06 either.", "r²SCAN can give a metal moments that are too large, or that the real one lacks, and can choose the wrong order."], "caution": "The crystal's structure or ground state is in some doubt; see the notes after the results.", "values": {"log_moment_slope_with_log_volume": 0.49, "hydrostatic_bulk_modulus_GPa": 83.3}, "structure": {"origin_choice": 2, "cell": {"a": 10.114}, "sites": [["Zn", "8a", 0.125, 0.125, 0.125], ["Mn", "16d", 0.5, 0.5, 0.5], ["S", "32e", 0.2579, 0.2579, 0.2579]], "relaxed_in": "r²SCAN", "starting_structure": "a calculated one from the Materials Project"}, "ground_state": {"method": "r²SCAN", "program": "dft", "energy_above_hull_meV_per_atom": 39, "magnetic_order": "ferromagnetic"}, "notes_on_the_results": {"notes": ["With 2% less and more volume (steps of 0.02 in ln V), and the shape and atoms relaxed, in the same magnetic order, the pressure changes by +1.74 and −1.59 GPa, which is a bulk modulus of 83.3 GPa.", "The integral of the spin density's size, which is 1.24 μB per atom, changes by −0.97% when squeezed and by +1.00% when stretched, so d ln m/d ln V is 0.49. The net moment doesn't change.", "The remaining notes are on the crystal's structure and ground state.", "The Mn ions lie on a symmetry axis and, by a rough count from the net moment, may have their d level partly filled, and no run started from a Jahn–Teller distortion that alternates from ion to ion. So r²SCAN could have missed a gap that needs such a distortion, or an order of the orbitals or charges."]}, "run_times": {"this_property": ["r²SCAN relaxation in a fixed cell, 3 runs (14 atoms, 7×7×7 k-mesh, spin-polarised): from 11 s (3 steps) to 12 s (2 steps) on 16 vCPUs (AMD EPYC), summing to 34 s."]}}